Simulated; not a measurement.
{"formula": "La2FeRhSi2", "space_group": "P-4m2", "property": "electric field gradients and quadrupole couplings", "method": {"name": "r²SCAN", "program": "dft", "known_error": "In our tests on 74 crystals, none a known magnet or with a U, 83 quadrupole couplings lay typically 10% from the measured ones, but small ones can be far off, and in four salts with nearly degenerate d orbitals Fe's Mössbauer splittings were mostly 1.6 to 3 times too large."}, "notes": ["The gradients are for atoms at rest. Vzz is the tensor's principal value of largest size. A coupling is the size of eQVzz/h, for the isotope's tabulated quadrupole moment Q (Stone, IAEA, INDC(NDS)-0833, 2021).", "The gradients are those of the magnetic state, whose order, uneven filling of the orbitals or slight distortion can give a site a gradient or an asymmetry that the structure's symmetry forbids. Where it makes a site's atoms differ, the largest is given. An NQR line leaves out the hyperfine field of that order, which would split it.", "The remaining notes are on the crystal's structure and ground state.", "r²SCAN puts the magnetic metals Cr, Fe and Co too low in energy beside many of their compounds, so one that has been made can seem unstable, most of all where that element is among its competing phases.", "r²SCAN can give a metal moments that are too large, or that the real one lacks, and can choose the wrong order."], "caution": "Some of these results are doubtful; see the notes after them.", "structure": {"cell": {"a": 4.243, "c": 7.01}, "sites": [["La", "2g", 0, 0.5, 0.3178], ["Fe", "1a", 0, 0, 0], ["Rh", "1b", 0.5, 0.5, 0], ["Si", "2g", 0, 0.5, 0.8296]], "relaxed_in": "r²SCAN", "starting_structure": "a calculated one, made by putting other elements into a structure from the Materials Project or the Crystallography Open Database and relaxing it with the learned potential PET-OMat"}, "values": {"sites": {"La": {"Vzz_1e21_V_per_m2": 1.28, "asymmetry": 0.95, "Vzz_axis": "at right angles to c", "isotope": "139La", "quadrupole_coupling_size_MHz": 6.36, "highest_NQR_line_MHz": 1.23}, "Fe": {"Vzz_1e21_V_per_m2": 2.97, "asymmetry": 0.0}, "Rh": {"Vzz_1e21_V_per_m2": 0.94, "asymmetry": 0.0}, "Si": {"Vzz_1e21_V_per_m2": 0.42, "asymmetry": 0.51}}}, "ground_state": {"method": "r²SCAN", "program": "dft", "energy_above_hull_meV_per_atom": 74, "magnetic_order": "antiferromagnetic"}, "notes_on_the_results": {"notes": ["At Fe, Rh and Si, a coarser mesh of k-points may change the gradient by up to a quarter, or by 0.04 × 10²¹ V/m² where it is small.", "Where the asymmetry is near 1, Vzz's sign and axis say little."]}, "run_times": {"this_property": ["r²SCAN single point with electric field gradients, 2 runs (12 atoms, spin-polarised): 52 s (320 k-points) and 85 s (768 k-points) on 16 vCPUs (AMD EPYC)."]}}